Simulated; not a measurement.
{"film": "amorphous In–Ga–Zn oxide (In:Ga:Zn = 4:2:3)", "defect": "one added H", "series": "Added H atoms in amorphous In–Ga–Zn oxide (In:Ga:Zn = 4:2:3), from site to site", "method": "Plane-wave PAW DFT in our DFT code, at the one k-point (¼, ¼, ¼) and at the film's own fixed lattice. r²SCAN found the structures, with the middle of a smooth cutoff at 330 eV in the searches and then at 540 eV. HSE06, DD-PBE0 and HISS are single points at those structures, at 510 eV. DD-PBE0 has 1/ε∞ = 0.267 of exact exchange, by the film's calculated ε∞, and HISS is a double range-separated hybrid. An even number of electrons was relaxed without spin, and then tested for a lower magnetic state in r²SCAN, but in the hybrids only at saddles with a narrow gap. \"HSE06, relaxed\" is no single point, but has each structure converged again in HSE06. At each charge DFT relaxed starting structures about the site, and for a full shell that stayed there a learned potential proposed more. The lowest form at the site was taken, which needn't be the lowest in the cell. Where hops were searched, it then settled, step by step, into any lower minimum that it reaches with its electrons kept, either over less than 0.2 eV or, if that minimum is no hop away, by a way no higher than its lowest hop. Values are for the settled form unless they say otherwise. H was searched throughout one sphere, of radius 3.5 Å about an O, so its forms lie at different places. At +1 it's a hydroxyl. At −1 it was searched as H⁻ on metal, and separately as a hydroxyl beside two electrons that metals trap within 4.2 Å of the H, and a level takes the lower of those in each method unless it says otherwise. That second search mostly began by drawing two metals together as the O between them made way. It had no learned potential, hops or settling, so how fast its form arises is unknown, and charge 0 wasn't started from it. A formation energy has the Fermi level at the conduction edge, counts O from ½O₂ and H from ½H₂ at rest, and has Kumagai and Oba's correction for a charge's images. A level (q/q′) is the Fermi level at which those charges tie. Levels are counted from the same method's conduction edge in the perfect cell, with its atoms at rest, so a negative one is in the gap and a positive one in the band. That edge is at Γ, from a 2×2×2 mesh. Electrons that spread over more than a quarter of the atoms are the band's, and give no value. Atoms' shares and charges, lengths and harmonic wavenumbers are r²SCAN's. A free energy adds the ideal gas and three modes for each atom that comes or goes, and no other change in the film's vibrations or edges. To see whether the glass itself had relaxed, each full shell's form was undone, with any missing O put back in the best of up to 25 holes. A form one hop away wasn't, and may include such a gain. It's the end of one of the lowest few hops, and others may end lower. In, Ga and Zn count as bonded to O within 2.65, 2.35 and 2.5 Å, and to H within 2.45, 2.2 and 2.25. A bond to O is broken or made if it passes that by 0.15 Å on both sides. Coordinates are in Å from the O, the vacant site, the H or the middle of two H.", "film's_making": "The film is modelled by 6 cubic, periodic and stoichiometric cells of 168 atoms, with no surface and no hydrogen of their own. A learned potential cooled each from a melt, at 10 K/ps from 1,900 to 700 K, at no pressure. 2 more of this film's cells were dropped for beginning to crystallise. r²SCAN relaxed the cells to zero pressure, though a cube keeps a shear stress of about 1 GPa, and aged them: it put a vacancy (neutral, and +2) or a proton at each O, or a hydride beside each metal atom, relaxed, undid that and relaxed again, and kept any form that was over 0.04 eV lower with no O–O or metal–metal bond. A wider search can still find lower ones. A sputtered or ALD film isn't made so, and its structure may differ.", "known_errors": "At 34 sites r²SCAN's search was repeated with twice the effort and another seed. Of their 60 forms, 49 kept their energy within 0.05 eV. Seven came out lower, by up to 0.4 eV (about 30% of r²SCAN's gap), and four higher, by up to 0.75. Forms in five compositions were relaxed again in cells eight times as large, in r²SCAN at the lower cutoff and with no new search. Some bare vacancies then gave their electrons to the band, and fell by 0.4 to 1.5 eV (30% of r²SCAN's gap or more), so the small cell can hold forms that a film wouldn't. They were all three neutral ones whose filled level lay within 0.3 eV of the conduction edge, three of 13 from there to 0.7, and seven of nine at +1 within 0.6, but none of 13 deeper forms. With electrons kept at the defect, 39 levels moved by 0.05 eV (root mean square; 4% of that gap), and 81 formation energies by 0.06, but 20 others, in which more than five atoms move over 0.5 Å, by 0.18 (15%). At the same structures, 16 r²SCAN levels differed in VASP by 0.04 eV, and 40 formation energies by 0.07 (root mean squares; 3 and 5% of the gap). From each method's conduction edge, 29 levels lay on average 0.57 eV higher in r²SCAN than in the RPA with G₀W₀'s edge, and 0.40 higher in HSE06 (19 and 14% of G₀W₀'s gap). DD-PBE0's and HISS's differed from the RPA's by 2 and 5% of it (root mean squares), though their gaps are 17% wider. Those tests were made before the hydroxyl was searched at −1. With about twice the starts its energy stayed within 0.05 eV at 17 of 24 sites, fell at six, by up to 0.3 eV (about 25% of r²SCAN's gap), and rose at one, by 0.4. A site then also starts from the whole cell's other minima, which lowered about one in eight, by a median of 0.3 eV and up to 1.2. Others may be missed by as much. In cells eight times as large, 20 forms with two electrons trapped beside one H were relaxed again too. Five of the nine whose filled level lay over r²SCAN's conduction edge or within 0.3 eV of it gave them to the band, but none of 11 deeper ones. With their electrons kept, their levels moved by 0.05 eV (root mean square; 3% of r²SCAN's gap). With the hydroxyl, 13 r²SCAN levels differed in VASP by 0.02 eV (2% of the gap), and 11 lay on average 0.57 eV over the RPA's, HSE06's 0.36 over, DD-PBE0's 0.04 under and HISS's 0.06 over (19, 12, 1 and 2% of G₀W₀'s gap). The correction for images puts its whole charge at the H, which by a model of two point charges lowers its level by about 0.02 eV.", "lab_check": "We found no measured thermodynamic level or formation energy of this defect in an amorphous film, so those and their trends with composition are unchecked. r²SCAN and HSE06 make H a shallow donor in crystalline ZnO, In₂O₃ and β-Ga₂O₃, as H or muonium is observed to be, while DD-PBE0 and HISS put its (+1/−1) level 0.3 eV under β-Ga₂O₃'s conduction edge. In dense amorphous InGaZnO₄ each method makes the lowest H⁺ stabler than the lowest H⁻ up to the conduction edge, in all eight cells, and in HSE06 no neutral atom was stable at any of 58 sites, as measured carriers and muons imply. A hydroxyl beside two trapped electrons, which was searched after that check, is stabler than the cell's lowest H⁺ at the edge in one of them in DD-PBE0 and HISS, and in none in r²SCAN or HSE06. With no bar set, H⁻'s filled level there (at the 50 or so sites where it stood out from the valence band) was on average 27% shallower in HSE06 than a measured state that grows with H but may be OH's, and 3 to 6% deeper in HISS and DD-PBE0. Five of hydrogen's harmonic wavenumbers in crystalline ZnO and In₂O₃ were 5.3% from measured ones in r²SCAN (root mean square, with the stretches' anharmonicity taken out), which just misses our bar of 5%. HSE06's gap of amorphous InGaZnO₄ is 21% under measured ones, and DD-PBE0's and HISS's are 8 to 9% over.", "cell": {"atoms": "In32 Ga16 Zn24 O96", "side_Å": 12.83, "film's_density_g/cm³": 6.04}, "site": "cell 1, site 87, an O that was chosen at random, apart from its cell's others", "cell's_gap_eV": {"r²SCAN": 1.17, "HSE06": 2.24, "DD-PBE0": 3.1, "HISS": 3.19, "HSE06, relaxed": 2.29}, "calculated_static_permittivity_in_the_correction": 13.1, "charges": [{"charge": "+1", "starting_structures": "57, of which 17 went to another place or bonding", "hydrogen_is": "a hydroxyl", "hydrogen": [{"nearest_O_Å": 1.01, "next_O_Å": 1.66, "between_those_O_Å": 2.66, "nearest_O's_metals": "Ga at 1.93 Å (4 O), In at 2.28 Å (6 O)", "Bader_charge_e": 0.62}], "from_the_chosen_site_Å": 2.52, "film's_change": {"furthest_move": "Zn by 0.62 Å", "move_over_0.5_Å": "1 Zn", "bonds_broken": "1 In–O and 1 Zn–O", "bonds_made": "1 Zn–O"}, "atoms_within_3.5_Å_xyz": "H 0.00 0.00 0.00; O 0.20 -0.77 0.63; O -0.46 1.30 -0.91; Ga -1.52 -1.63 0.77; O -2.36 -0.80 -0.68; In 1.27 0.34 2.31; Ga -2.38 1.04 -0.93; In 1.61 -1.49 -1.73; In -0.47 2.69 0.75; O 1.52 2.12 1.18; O -0.33 -1.81 -2.33; O 2.53 0.46 -1.59; O -0.64 1.43 2.62; In 1.08 1.98 -2.22; O -2.52 1.95 0.64; Zn -2.51 0.73 2.31", "H's_wavenumbers_cm⁻¹": [2845, 1230, 1084], "formation_energy_eV": {"r²SCAN": -1.12, "HSE06": -1.05, "DD-PBE0": -0.71, "HISS": -0.79, "HSE06, relaxed": -1.03}, "of_which_the_images'_correction_in_r²SCAN_eV": 0.11, "to_add_for_a_free_energy_eV": {"for its H, against 0.05 bar of H₂": {"100 °C": 0.44, "250 °C": 0.56}}}, {"charge": "0", "searched_without": "any start from the hydroxyl beside trapped electrons, which with one electron may be a form too, and the lowest", "starting_structures": "2, of which 1 trapped their charge elsewhere in the film and 1 gave electrons to the conduction band", "no_form": "r²SCAN found none here, and the hybrids weren't tried."}, {"charge": "−1", "searched_as": "H⁻ on metal", "starting_structures": "45, of which 7 went to another place or bonding and 15 gave electrons to the conduction band", "hydrogen_is": "H on metal", "hydrogen": [{"nearest_O_Å": 2.409, "its_metals": "In at 1.75 Å (4 O), In at 2.09 Å (5 O)", "Bader_charge_e": -0.37}], "from_the_chosen_site_Å": 2.53, "film's_change": {"furthest_move": "O by 1.39 Å", "move_over_0.5_Å": "1 O", "bonds_broken": "1 In–O", "bonds_made": "2 Zn–O"}, "atoms_within_3.5_Å_xyz": "H 0.00 0.00 0.00; In 1.63 -0.59 0.19; In -1.25 0.37 -1.64; O -2.23 0.04 0.91; O -0.48 2.36 0.75; O -0.64 -1.79 -1.79; O 0.46 1.54 -2.13; O 0.37 -0.44 2.66; Zn -0.61 -2.83 -0.21; Ga -1.44 -0.77 2.47; O 2.05 -0.93 -1.95; O 2.65 1.41 0.14; In 1.09 2.81 -0.54; Ga -2.29 1.91 0.75; O 1.12 -2.80 0.72; O -1.37 -2.52 1.82", "H's_wavenumbers_cm⁻¹": [1656, 824, 619], "highest_filled_Kohn–Sham_level_with_over_8%_on_H,_where_near_or_over_the_valence_edge_eV": {"HSE06": -1.76, "DD-PBE0": -2.61, "HISS": -2.61, "HSE06, relaxed": -1.85}, "formation_energy_eV": {"r²SCAN": 1.56, "HSE06": 1.41, "DD-PBE0": 1.04, "HISS": 1.09, "HSE06, relaxed": 1.35}, "of_which_the_images'_correction_in_r²SCAN_eV": 0.11, "to_add_for_a_free_energy_eV": {"for its H, against 0.05 bar of H₂": {"100 °C": 0.31, "250 °C": 0.43}}}, {"charge": "−1", "searched_as": "a hydroxyl beside two trapped electrons", "starting_structures": "95, of which 63 gave electrons to the conduction band, 10 went to another place or bonding and 1 trapped their charge elsewhere in the film", "hydrogen_is": "a hydroxyl", "hydrogen": [{"nearest_O_Å": 0.983, "next_O_Å": 1.86, "between_those_O_Å": 2.81, "nearest_O's_metals": "In at 2.11 Å (6 O), In at 2.24 Å (6 O)", "Bader_charge_e": 0.59}], "trapped_electrons": {"of_the_highest_filled_level": "In with 4 O has 22% (and gains 0.69 e), Zn with 3 O has 15% (and gains 0.31 e)", "closest_of_those_metals": "In–Zn at 2.70 Å, against 3.48 in the perfect film"}, "from_the_chosen_site_Å": 2.76, "film's_change": {"furthest_move": "O by 1.79 Å", "move_over_0.5_Å": "3 O, 1 Ga and 2 Zn", "bonds_broken": "2 In–O, 1 Ga–O and 1 Zn–O", "bonds_made": "2 In–O, 1 Ga–O and 1 Zn–O"}, "atoms_within_3.5_Å_xyz": "H 0.00 0.00 0.00; O 0.64 -0.67 0.31; O -0.71 1.47 -0.89; O -1.22 -0.08 2.07; In 1.29 -1.35 -1.57; In 0.91 0.33 2.30; O -2.71 -0.63 -0.36; Ga -2.13 -1.46 1.27; O 0.96 2.29 1.51; Ga -2.58 1.16 -0.70; O 2.38 0.67 -1.60; O -0.67 -1.67 -2.33; In 0.84 2.08 -2.20; In -0.67 3.18 0.43; Zn 3.37 0.58 0.13", "H's_wavenumbers_cm⁻¹": [3394, 1192, 725], "trapped_electrons'_Kohn–Sham_level_eV": {"r²SCAN": 0.18, "HSE06": -0.26, "DD-PBE0": -0.99, "HISS": -0.62, "HSE06, relaxed": -0.46}, "formation_energy_eV": {"r²SCAN": 1.13, "HSE06": 0.92, "DD-PBE0": 0.57, "HISS": 0.71, "HSE06, relaxed": 0.85}, "of_which_the_images'_correction_in_r²SCAN_eV": 0.06, "relaxed_at_+1,_in_r²SCAN_at_the_lower_cutoff": {"over_the_form_given_at_+1_eV": 1.18, "film's_furthest_atom_from_its_first_place_Å": 1.69}}], "level_(+1/−1)_from_the_conduction_edge_eV": {"r²SCAN": 1.13, "HSE06": 0.98, "DD-PBE0": 0.64, "HISS": 0.75, "HSE06, relaxed": 0.94}, "that_level_with_each_form_at_−1_eV": {"searched as H⁻ on metal": {"r²SCAN": 1.34, "HSE06": 1.23, "DD-PBE0": 0.87, "HISS": 0.94, "HSE06, relaxed": 1.19}, "searched as a hydroxyl beside two trapped electrons": {"r²SCAN": 1.13, "HSE06": 0.98, "DD-PBE0": 0.64, "HISS": 0.75, "HSE06, relaxed": 0.94}}, "stable_charge_at_the_conduction_edge,_before_any_hop": {"r²SCAN": "+1", "HSE06": "+1", "DD-PBE0": "+1", "HISS": "+1", "HSE06, relaxed": "+1"}, "those_methods_agree_on_it": true, "notes": ["In the second form at −1, in r²SCAN and HSE06, the highest filled level lies over the conduction edge or within 0.3 eV of it, so in a larger cell the band may take its electrons.", "In the second form at −1, the film doesn't go back once the defect is undone, but in r²SCAN stays 1.32 eV over where it began."], "note_on_the_runs": "A run of rough relaxations has up to four, with the time of all and the steps of the longest.", "run_times": ["rough r²SCAN relaxations of a search, in our DFT code, 33 runs (168 to 169 atoms): 48 to 515 s each on 8 vCPUs (AMD EPYC).", "relaxations with a learned potential, and not DFT, 2 runs (169 atoms): 8 s each on one shared H100.", "r²SCAN relaxation and single point, in our DFT code, 5 runs (168 to 169 atoms): 180 to 355 s each on 8 vCPUs (AMD EPYC, Intel Xeon).", "single points in HSE06, DD-PBE0, HISS, with the search for lower states, in our DFT code, 3 runs (168 to 169 atoms): 42 to 46 s each on one H200.", "HSE06 relaxation and single point, in our DFT code, 3 runs (168 to 169 atoms): 23 to 34 s each on one H200.", "r²SCAN force constants by finite differences, in our DFT code, 3 runs (169 atoms): 245 to 1,560 s each on 8 vCPUs (AMD EPYC, Intel Xeon).", "the molecule H₂ in each method, in our DFT code (2 atoms): 179 s on 8 vCPUs (AMD EPYC).", "rough r²SCAN relaxations of a search, in our DFT code, 26 runs (168 to 169 atoms): 192 to 2,762 s each on 4 vCPUs (AMD EPYC, Intel Xeon).", "single points in HSE06, DD-PBE0, HISS, with the search for lower states, in our DFT code (169 atoms): 43 s on one H100.", "HSE06 relaxation and single point, in our DFT code (169 atoms): 23 s on one H100.", "r²SCAN relaxation and single point, in our DFT code (168 atoms): 16 s on one H200.", "single points in r²SCAN, HSE06, DD-PBE0, HISS, with the search for lower states, in our DFT code (168 atoms): 123 s on one H200.", "single points in HSE06, with the search for lower states, in our DFT code (168 atoms): 40 s on one H200."]}